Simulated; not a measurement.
{"formula": "Ag2AsPSe4", "space_group": "P1", "property": "effective masses", "method": {"name": "r²SCAN+rVV10 without spin–orbit coupling or phonons, as the bare bands' conductivity masses, averaged over each edge's carriers at 300 K", "program": "The DFT code and BoltzTraP2 26.3.1", "known_error": "In our tests against HSE06 with spin–orbit coupling, r²SCAN's mean masses were 8% off for the electrons of 12 semiconductors and 13% off for the holes of nine, which were mostly too light."}, "notes": ["A carrier's mass is the harmonic mean over directions.", "The distance to the next band is the least at one k-point, among the states within 0.1 eV of the edge.", "Coordinates of k are in the reciprocal axes of the conventional cell.", "The remaining notes are on the crystal's structure and ground state.", "r²SCAN+rVV10 puts Cu's and Ag's filled d levels too high, so such a compound's gap is typically 0.6 to 1.1 eV too narrow, and can close."], "values": {"electron_mass_mₑ": 0.55, "electron_masses_by_direction_mₑ": {"at 9° from a": 0.4, "at 19° from [011]": 0.47, "at 17° from [01−1]": 1.2}, "electron_density_of_states_mass_mₑ": 1.1, "effective_density_of_conduction_states_at_300_K_per_cm3": 2.8e+19, "conduction_bottom_at": "near k = (−0.52, 0.23, 0.32)", "distance_to_the_next_conduction_band_eV": 0.27, "hole_mass_mₑ": 1.1, "hole_masses_by_direction_mₑ": {"at 3° from [1−1−1]": 0.71, "at 3° from [101]": 1.2, "at 25° from [110]": 2.3}, "hole_density_of_states_mass_mₑ": 2.6, "effective_density_of_valence_states_at_300_K_per_cm3": 1.1e+20, "valence_top_at": "near k = (0.16, −0.26, 0.37)", "distance_to_the_next_valence_band_eV": 0.11}, "structure": {"cell": {"a": 5.795, "b": 5.79, "c": 6.183, "alpha": 90.95, "beta": 91.35, "gamma": 99.41}, "sites": [["Ag", "1a", 0, 0, 0], ["Ag", "1a", -0.0169, 1.0108, 0.4965], ["As", "1a", 0.3582, 0.618, 0.8109], ["P", "1a", 0.5884, 0.3524, 0.3123], ["Se", "1a", 0.2408, 0.4038, 0.1378], ["Se", "1a", 0.3958, 0.2453, 0.6279], ["Se", "1a", 0.6195, 0.9776, 0.2375], ["Se", "1a", 0.9596, 0.6384, 0.7433]], "relaxed_in": "r²SCAN+rVV10", "starting_structure": "a calculated one from the Alexandria database"}, "ground_state": {"method": "r²SCAN+rVV10", "program": "dft", "energy_above_hull_meV_per_atom": 87, "magnetic_order": "none"}, "run_times": {"this_property": ["r²SCAN+rVV10 single point with band energies, 5 runs (8 atoms, 48 k-points): from 17 s (bands at 141 k-points) to 27 s (bands at 320 k-points) on 16 vCPUs (AMD EPYC), summing to 1.8 min.", "r²SCAN+rVV10 single point with band energies (8 atoms, 48 k-points, bands at 1 k-point): 12 s on 4 vCPUs (AMD EPYC).", "BoltzTraP2, band interpolation and Boltzmann transport (8 atoms, 4 bands, 648 irreducible k-points): 14 s on 4 vCPUs (AMD EPYC).", "Together these used 31 vCPU-minutes."]}}